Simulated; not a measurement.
{"material": "amorphous HfSiO₄", "defect": "Hf in place of Si", "method": "These results are calculated by density functional theory, in the hybrid HSE06 unless a key names another functional. The film is modelled by 6 periodic cells, with no surface, which were chosen from 8 for a low energy, a wide gap and few dangling bonds. First the learned potential PET-MAD-S 1.6 quenched them from the melt at about 70 K/ps, with springs to keep hot anions from pairing. r²SCAN then aged each by keeping whichever of over 100 local disturbances lowered it, and r²SCAN+rVV10 relaxed it to zero stress. Plain r²SCAN then relaxed its atoms once more. Each site is a random Si atom of a cell. The film only relaxes about the defect, and isn't melted or annealed with it, so an impurity that was there during growth may be bonded otherwise. Our plane-wave PAW DFT code relaxed each charge at fixed volume and spin, first in r²SCAN (500 eV) from distorted starts and from the neighbouring charges' structures, and then in HSE06 (450 eV) from the best of those, at Γ. Spin–orbit coupling and zero-point motion are left out. Charged cells have Kumagai and Oba's correction, and vertical levels that of Gake et al., both in our own code, with the film's dielectric constants from perturbation theory in r²SCAN, at Γ in one to three of its cells.", "known_error": "In our tests, mostly on vacancies, H and main-group guests in oxides and nitrides, a site's thermodynamic level in HSE06 moved by 0.05 eV in VASP at the same structures (root mean square), by 0.2 in a cell four times as large, and by 0.2 with 60% more starts, which moved a mean of six sites by 0.1. Most hardly moved, and a few by 1 eV or more. Those starts moved HSE06's vertical levels by 0.4 eV, and formation energies in both HSE06 and r²SCAN by 0.2, apart from two sites in Si₃N₄. Where we compared them, HSE06's gaps of such cells lay from about 1.5 eV under measured ones (SiO₂ and AlN) to about 1 over (Nb₂O₅), so whether a level near an edge is in a real film's gap isn't settled.", "check_against_measurements": "In HSE06, eleven vertical levels in amorphous oxides were 0.9 eV from measured absorption, photoemission and detrapping energies (root mean square), which misses our bar of 0.6, though an absorption also has the attraction that these leave out. The error in a change was 1.2 eV, against 2.1 for predicting none. HSE06's thermodynamic levels in two silicate glasses failed against redox potentials in melts: under 80% of pairs were in order, and changes were worse than predicting none. A melt compensates each charge and these cells don't, and the errors follow the defect's charge, by about 1 eV for each unit.", "definitions": "A level is the Fermi level at which two relaxed charges are equal in energy, whatever barrier lies between them. A vertical level keeps the atoms of its first charge, and has no attraction between electron and hole. Each method's edges are its own highest filled and lowest empty levels of the same cell with nothing added. They can be tail states, and they and the film's own traps can lie on the miscoordinated atoms that a fast quench leaves. U is the level at which a charge gains an electron less that at which it loses one. It is given only at sites where every carrier is on or beside the defect, and the spin on the Hf changes in both steps with no bond between anions made or broken, so its mean needn't be the difference of the mean levels. A carrier counts as spread if under about half of it lies in a sphere of 15 atoms' volume. So small a cell can't hold a shallow, hydrogen-like state. A state with no unpaired electron is spin-restricted. Each method has its own state of each charge, which is the lowest that it found, except that one with a spread carrier has to be 0.7 eV lower to count, and one with a carrier trapped elsewhere 0.5 eV. Charges that weren't tried can be lower, as the film itself can trap further carriers. A bond is any contact within 0.45 Å of the covalent radii's sum that no third atom bridges at over 80°. Formation energies have the Fermi level at the method's own valence edge, and exchange atoms with hcp Hf and Si. They leave out what the glass itself gained, where undoing the defect shows a gain. If the Hf held all the change, its formal valence would be the charge plus 4. An atom's spin or share is that in its Voronoi cell.", "charges_tried": ["+1", "0", "−1"], "site": "1 of 6", "place_angstrom": [9.52, 10.05, 4.04], "bonds_of_the_Si_that_was_there_in_r2scan": "O at 1.60, O at 1.61, O at 1.62, O at 1.62 Å", "the_host_cells_atoms_by_number_of_bonds_in_r2scan": {"Hf": {"5": 2, "6": 12, "7": 2, "8": 2}, "O": {"2": 36, "3": 31, "4": 5}, "Si": {"4": 17, "5": 1}}, "structure_before_relaxing_made_from_the_r2scan_host": {"lattice_angstrom": [[11.572, 0.355, 0.356], [0.357, 11.033, -0.283], [0.352, -0.285, 11.253]], "positions_angstrom": {"Hf1": [3.25, 3.2, 6.67], "Hf2": [8.77, 5.44, 6.01], "Hf3": [0.59, 6.2, 6.61], "Hf4": [2.67, 8.62, 6.15], "Hf5": [2.84, 6.57, 9.41], "Hf6": [0.67, 9.71, -0.12], "Hf7": [3.5, 2.41, 3.36], "Hf8": [0.32, 1.63, 1.77], "Hf9": [6.57, 3.13, 6.55], "Hf10": [3.47, 0.75, 0.31], "Hf11": [0.49, 3.52, 4.79], "Hf12": [5.27, 6.72, 6.67], "Hf13": [10.59, 7.65, 10.1], "Hf14": [1.68, 0.74, 9.2], "Hf15": [11.48, 4.37, 10.07], "Hf16": [1.31, 0.48, 5.88], "Hf17": [6.05, 4.79, 9.26], "Hf18": [9.54, 1.51, 6.75], "O19": [0.95, 11.45, 3.17], "O20": [2.25, 2.2, 5.0], "O21": [1.36, 9.3, 1.7], "O22": [9.23, 7.22, 6.86], "O23": [10.44, 0.63, 1.52], "O24": [2.72, 4.37, 1.02], "O25": [3.57, 7.61, -0.39], "O26": [12.03, 2.6, 9.55], "O27": [6.79, 7.86, 6.3], "O28": [2.51, 6.87, 7.48], "O29": [1.27, 7.74, 10.05], "O30": [8.77, 8.81, 4.76], "O31": [7.35, 1.3, 6.93], "O32": [4.82, 6.25, 8.56], "O33": [0.79, 5.78, 1.98], "O34": [4.19, 7.6, 5.08], "O35": [7.98, 6.93, 1.69], "O36": [8.7, 7.55, 10.51], "O37": [-0.24, 2.93, 3.08], "O38": [8.14, 6.01, 4.29], "O39": [10.87, 5.4, 5.78], "O40": [4.35, 8.7, 7.47], "O41": [11.38, 2.32, 6.17], "O42": [5.96, 10.83, 7.88], "O43": [2.33, 1.64, 7.45], "O44": [4.88, 3.63, 7.69], "O45": [1.59, -0.82, 7.57], "O46": [10.54, 9.04, 8.75], "O47": [7.94, 2.31, 10.97], "O48": [0.63, 8.27, 6.69], "O49": [7.37, 4.51, 2.29], "O50": [1.61, 0.21, 11.35], "O51": [9.88, 5.38, 2.55], "O52": [4.13, 5.16, 5.46], "O53": [1.75, 9.58, 4.54], "O54": [8.53, -0.8, 2.84], "O55": [9.13, 0.39, 5.13], "O56": [3.86, 10.68, 9.33], "O57": [8.26, 9.83, 7.06], "O58": [7.31, 3.33, 8.68], "O59": [2.26, 4.65, 9.83], "O60": [8.8, 3.46, 6.42], "O61": [4.78, 4.02, 10.45], "O62": [3.35, 6.24, 2.9], "O63": [3.01, 2.12, 10.37], "O64": [1.59, 4.37, 6.51], "O65": [11.44, 6.11, 8.83], "O66": [4.05, 9.95, 0.64], "O67": [9.31, 1.62, 8.73], "O68": [11.15, 5.99, 11.46], "O69": [11.04, 9.53, 3.81], "O70": [12.18, 10.65, 9.55], "O71": [4.76, 1.98, 5.74], "O72": [7.08, 1.96, 2.25], "O73": [11.33, 11.1, 6.94], "O74": [7.05, 5.64, 10.69], "O75": [2.15, 4.15, 3.54], "O76": [9.59, 4.01, 9.84], "O77": [5.38, 1.24, 0.36], "O78": [3.33, -0.32, 5.83], "O79": [6.33, 10.63, 5.29], "O80": [10.3, 9.41, 0.4], "O81": [6.86, 3.3, 4.59], "O82": [6.02, 8.14, 0.68], "O83": [4.99, 3.48, 2.77], "O84": [5.7, 8.91, 9.7], "O85": [4.37, 0.65, 3.6], "O86": [2.46, 1.77, 1.84], "O87": [7.9, 0.17, 0.53], "O88": [1.85, 6.72, 5.0], "O89": [11.48, 3.96, 0.87], "O90": [6.81, 5.27, 6.91], "Si91": [6.59, 3.31, 3.01], "Si92": [7.07, 10.86, 6.71], "Si93": [3.26, 3.67, 10.72], "Si94": [2.26, 5.2, 2.3], "Si95": [9.12, -0.37, 1.41], "Si96": [0.91, 9.81, 3.16], "Si97": [11.12, 5.43, 1.56], "Si98": [4.96, 9.76, 8.54], "Si99": [8.31, 8.41, 6.26], "Si100": [4.74, 8.7, -0.11], "Si101": [7.26, 7.19, 0.26], "Si102": [11.75, 9.94, 8.05], "Si103": [6.94, 1.49, 0.7], "Si104": [8.58, 2.77, 9.56], "Si105": [3.35, 6.29, 4.53], "Si106": [4.61, 0.39, 5.17], "Si107": [8.31, 5.74, 2.7], "Hf108": [9.52, 10.05, 4.04]}}, "gap_in_hse06_ev": 5.88, "gap_in_r2scan_ev": 4.72, "levels": [{"charges": "+1/0", "above_valence_edge_in_hse06_ev": 0.67, "below_conduction_edge_in_hse06_ev": 5.2, "above_valence_edge_in_r2scan_ev": -0.06, "notes_on_hse06": ["Here the spin changes on the atoms beside the Hf, and hardly on the Hf itself."]}, {"charges": "0/−1", "above_valence_edge_in_hse06_ev": 5.1, "below_conduction_edge_in_hse06_ev": 0.77, "above_valence_edge_in_r2scan_ev": 4.24, "notes_on_hse06": ["Here a carrier lies mainly on the film's atoms beyond the defect's first neighbours at charge −1, in a trap that the film has anyway or that the defect made."]}], "vertical_levels": [{"from_charge": "+1", "to_charge": "0", "above_valence_edge_in_hse06_ev": 2.54, "below_conduction_edge_in_hse06_ev": 3.34}], "states_in_hse06": [{"charge": "+1", "unpaired_electrons": 1, "carriers": "on or beside the defect", "lowest_of_the_charges_tried_at_fermi_levels": "below 0.67 eV", "formation_energy_in_r2scan_ev": -0.47, "correction_included_in_hse06_ev": 0.4, "bonds_of_the_added_Hf": "O at 1.90, O at 1.92, O at 1.93, O at 2.08, O at 2.64, O at 2.72 Å", "atoms_with_most_spin": [{"atom": "O55", "spin": 0.88, "from_the_added_atom_angstrom": 2.1, "bonds": "Hf at 2.08, Hf at 2.14 Å"}], "other_minima": [{"uncorrected_energy_over_this_in_hse06_ev": -0.05, "unpaired_electrons": 1, "carriers": "some trapped elsewhere in the film"}], "unpaired_electrons_tried_in_either_method": [1], "starts": {"HSE06": 4, "r²SCAN": 10}, "largest_force_ev_per_angstrom": 0.024, "relaxed_positions_of_atoms_that_moved_over_0.15_angstrom": {"Hf1": [3.38, 3.25, 6.6], "Hf7": [3.56, 2.66, 3.11], "Hf14": [1.68, 0.71, 9.02], "Hf16": [1.68, 0.52, 5.65], "Hf18": [9.74, 1.63, 7.01], "O20": [2.48, 2.31, 4.87], "O21": [1.13, 9.24, 1.74], "O22": [9.12, 7.13, 6.97], "O24": [2.83, 4.31, 1.12], "O26": [12.0, 2.58, 9.39], "O27": [6.63, 7.96, 6.66], "O30": [8.45, 8.34, 4.74], "O31": [7.52, 1.3, 7.03], "O33": [0.87, 5.88, 1.83], "O35": [7.82, 6.83, 1.82], "O36": [8.68, 7.45, 10.67], "O38": [8.13, 5.8, 4.29], "O40": [4.19, 8.7, 7.55], "O41": [11.58, 2.22, 6.2], "O42": [6.02, 10.69, 7.71], "O43": [2.48, 1.71, 7.38], "O45": [1.69, -0.62, 7.31], "O46": [10.29, 8.92, 8.8], "O47": [7.75, 2.49, 11.01], "O48": [0.62, 8.24, 6.87], "O49": [7.71, 4.26, 2.27], "O51": [9.98, 5.53, 2.59], "O54": [8.32, -0.85, 2.49], "O55": [9.07, 0.94, 5.1], "O56": [3.91, 10.78, 9.21], "O57": [8.4, 9.84, 6.73], "O60": [8.9, 3.49, 6.54], "O67": [9.34, 1.73, 8.94], "O69": [10.88, 9.88, 3.98], "O70": [12.23, 10.51, 9.39], "O71": [4.98, 1.99, 5.89], "O73": [10.99, 10.92, 7.04], "O74": [6.92, 5.65, 10.81], "O76": [9.6, 4.09, 9.99], "O78": [3.58, -0.24, 5.53], "O79": [6.63, 10.8, 5.06], "O80": [10.28, 9.47, 0.26], "O81": [7.0, 3.14, 4.6], "O83": [5.18, 3.65, 2.75], "O85": [4.61, 1.02, 3.5], "O87": [7.95, 0.33, 0.26], "O90": [6.84, 5.28, 6.74], "Si91": [6.73, 3.22, 3.01], "Si95": [9.08, -0.31, 1.19], "Si99": [8.17, 8.25, 6.32], "Si101": [7.17, 7.17, 0.38], "Si102": [11.44, 9.8, 8.1], "Si104": [8.56, 2.9, 9.68], "Si106": [4.85, 0.58, 5.01], "Hf108": [8.97, 10.08, 4.08]}}, {"charge": "0", "unpaired_electrons": 0, "lowest_of_the_charges_tried_at_fermi_levels": "above 0.67 eV and below 5.10 eV", "formation_energy_in_r2scan_ev": -0.53, "bonds_of_the_added_Hf": "O at 1.90, O at 1.92, O at 1.94, O at 1.94 Å", "unpaired_electrons_tried_in_either_method": [0], "starts": {"HSE06": 1, "r²SCAN": 9}, "largest_force_ev_per_angstrom": 0.031, "relaxed_positions_of_atoms_that_moved_over_0.15_angstrom": {"Hf12": [5.19, 6.58, 6.76], "O22": [9.02, 7.08, 7.21], "O27": [6.58, 7.93, 6.77], "O28": [2.62, 6.73, 7.43], "O30": [8.53, 8.44, 5.05], "O31": [7.33, 1.33, 7.09], "O40": [4.17, 8.67, 7.61], "O47": [7.78, 2.47, 10.91], "O54": [8.31, -0.87, 2.47], "O55": [9.0, 0.61, 5.18], "O58": [7.39, 3.49, 8.62], "O61": [4.81, 3.85, 10.53], "O80": [10.29, 9.46, 0.24], "O81": [6.87, 3.13, 4.56], "O87": [7.95, 0.32, 0.23], "O90": [6.77, 5.26, 6.71], "Si95": [9.06, -0.33, 1.19], "Si99": [8.13, 8.31, 6.6], "Hf108": [9.21, 9.95, 4.04]}}, {"charge": "−1", "unpaired_electrons": 1, "carriers": "some trapped elsewhere in the film", "lowest_of_the_charges_tried_at_fermi_levels": "above 5.10 eV", "formation_energy_in_r2scan_ev": 3.7, "correction_included_in_hse06_ev": -0.09, "bonds_of_the_added_Hf": "O at 1.90, O at 1.93, O at 1.95, O at 1.95 Å", "atoms_with_most_spin": [{"atom": "Hf1", "spin": 0.41, "from_the_added_atom_angstrom": 7.3, "bonds": "O at 2.04, O at 2.04, O at 2.08, O at 2.14, O at 2.27, O at 2.38 Å"}, {"atom": "Hf7", "spin": 0.24, "from_the_added_atom_angstrom": 6.5, "bonds": "O at 1.95, O at 1.98, O at 2.02, O at 2.12, O at 2.22 Å"}], "unpaired_electrons_tried_in_either_method": [1], "starts": {"HSE06": 2, "r²SCAN": 10}, "largest_force_ev_per_angstrom": 0.029, "relaxed_positions_of_atoms_that_moved_over_0.15_angstrom": {"Hf1": [3.33, 3.2, 6.47], "Hf3": [0.78, 6.13, 6.6], "Hf5": [2.93, 6.72, 9.39], "Hf7": [3.57, 2.57, 3.39], "Hf8": [0.29, 1.5, 1.86], "Hf12": [5.14, 6.31, 6.76], "Hf17": [6.05, 4.75, 9.42], "O19": [0.74, 11.35, 3.21], "O20": [2.14, 2.1, 4.88], "O22": [8.93, 7.03, 7.25], "O27": [6.44, 7.8, 6.82], "O28": [2.75, 6.56, 7.37], "O30": [8.41, 8.38, 5.09], "O31": [7.36, 1.25, 7.15], "O32": [4.93, 6.26, 8.77], "O33": [0.87, 5.93, 1.86], "O35": [7.89, 6.85, 1.81], "O38": [8.22, 5.83, 4.3], "O40": [3.97, 8.67, 7.88], "O42": [5.8, 10.74, 7.84], "O44": [4.92, 3.96, 7.5], "O47": [7.81, 2.43, 10.94], "O48": [0.85, 8.22, 6.86], "O49": [7.63, 4.3, 2.33], "O51": [9.98, 5.53, 2.52], "O52": [4.07, 5.13, 5.29], "O54": [8.33, -0.94, 2.5], "O55": [8.98, 0.51, 5.22], "O56": [3.82, 10.79, 9.43], "O57": [8.15, 9.72, 7.24], "O59": [2.33, 4.79, 9.88], "O61": [4.78, 3.79, 10.42], "O63": [2.86, 2.17, 10.44], "O64": [1.6, 4.3, 6.38], "O66": [4.06, 10.02, 0.77], "O68": [11.15, 6.14, 11.39], "O69": [11.01, 9.32, 3.88], "O71": [4.89, 1.77, 6.17], "O74": [6.97, 5.6, 10.88], "O78": [3.4, -0.46, 5.83], "O80": [10.27, 9.44, 0.21], "O81": [6.81, 3.06, 4.58], "O83": [5.11, 3.52, 2.66], "O84": [5.69, 9.03, 9.84], "O85": [4.49, 0.86, 3.79], "O87": [7.89, 0.26, 0.26], "O89": [11.52, 4.13, 0.79], "O90": [6.85, 5.2, 6.65], "Si95": [9.04, -0.37, 1.2], "Si97": [11.17, 5.58, 1.47], "Si98": [4.85, 9.76, 8.68], "Si99": [7.98, 8.21, 6.64], "Si106": [4.69, 0.36, 5.31], "Hf108": [9.16, 9.86, 4.08]}}]}